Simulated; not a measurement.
{"formula": "Mg8In3Sn2", "space_group": "Cmmm", "property": "relaxed structure and formation energy", "method": {"name": "r²SCAN", "program": "dft", "known_error": "On alloys and other crystals with few anions or none in our tests, it missed measured formation enthalpies by 0.05 eV per atom and volumes by 1.5% on average. Its competing phases and elements may have used any of our builds. Put on one zero, their energies agreed within 0.13 meV per atom in nine of ten, but about one magnetic run in fifty ended in another state."}, "notes": ["A learned potential took the relaxation's first steps, and DFT finished it. No distortion of lower symmetry was looked for, except any that an order of spins or orbitals brings, so the crystal may be unstable against one.", "The values with spin–orbit coupling rest on a further run, with no atom moved. All the others leave it out.", "The hull is built from a list of measured and predicted phases of these elements, in the same method. Most of those were relaxed by a learned potential and then loosely by DFT, which in a few left the potential's cell as it was.", "The states at the Fermi level are averaged over about 0.1 eV.", "A label such as Mg1 counts that element's sites, in the structure's order.", "The formation energy is relative to hcp Mg, tetragonal In and grey Sn.", "Our list of phases has no other structure of this formula, so none was compared.", "r²SCAN puts grey tin, the reference for Sn, about 0.1 eV per atom too far below white tin, the metal (against the real difference in Mehl et al., arXiv:2010.07168). So a metal's formation energy can be about 0.1 eV too high for each Sn atom, as our fit to measured intermetallics also finds, with a wide scatter. That changes its energy above the hull only where elemental Sn is a competing phase."], "structure": {"cell": {"a": 9.685, "b": 14.138, "c": 4.77}, "sites": [["Mg", "4i", 0, 0.1199, 0], ["Mg", "4i", 0, 0.3642, 0], ["Mg", "8q", 0.2459, 0.1289, 0.5], ["In", "2c", 0.5, 0, 0.5], ["In", "4g", 0.2511, 0, 0], ["Sn", "4j", 0, 0.2456, 0.5]], "relaxed_in": "r²SCAN", "before_relaxation": {"source": "a calculated one from the Alexandria database", "space_group": "Cmmm", "cell": {"a": 9.71, "b": 14.366, "c": 4.806}, "sites": [["Mg", "4i", 0, 0.1199, 0], ["Mg", "4i", 0, 0.3629, 0], ["Mg", "8q", 0.2464, 0.1301, 0.5], ["In", "2c", 0.5, 0, 0.5], ["In", "4g", 0.2522, 0, 0], ["Sn", "4j", 0, 0.2454, 0.5]]}}, "values": {"formation_energy_eV_per_atom": -0.128, "energy_above_hull_meV_per_atom": 64, "cohesive_energy_eV_per_atom": 2.24, "band_gap_eV": 0.0, "states_at_fermi_level_per_eV_per_atom": 0.25, "unenhanced_sommerfeld_coefficient_mJ_per_K2_per_mol_of_atoms": 0.58, "density_g_per_cm3": 3.95, "volume_Å3_per_atom": 25.12, "magnetic_order": "none", "formation_energy_with_spin_orbit_eV_per_atom": -0.131, "band_gap_with_spin_orbit_eV": 0.0, "states_at_fermi_level_with_spin_orbit_per_eV_per_atom": 0.24, "dimensions_of_bonding": 3, "is_polar": false, "nearest_neighbours_Å": {"Mg–Sn": 2.9, "Mg–In": 2.96}, "neighbours": {"Mg1": "2 In at 2.96 Å, 2 Sn at 2.97 Å and 6 Mg (4 at 3.37, 1 at 3.39 and 1 at 3.45 Å)", "Mg2": "2 Sn at 2.92 Å, 4 In (2 at 3.06 and 2 at 3.08 Å) and 5 Mg (4 at 3.43 and 1 at 3.45 Å)", "Mg3": "2 Sn at 2.90 and 3.03 Å, 3 In (2 at 3.00 and 1 at 3.06 Å) and 6 Mg at 3.37 to 3.65 Å", "In1": "8 Mg at 3.06 Å and 4 In at 3.39 Å", "In2": "8 Mg (2 at 2.96, 4 at 3.00 and 2 at 3.08 Å) and 2 In at 3.39 Å", "Sn": "8 Mg at 2.90 to 3.03 Å [cube]"}, "shortest_distances_of_other_pairs_Å": {"In–Sn": 3.6}, "lowest_mixture_of_other_formulas": [{"formula": "Mg2Sn", "space_group": "Fm-3m", "share_of_atoms": 0.462, "formation_energy_eV_per_atom": -0.26, "structure_is_from": "the Materials Project"}, {"formula": "MgIn", "space_group": "P4/mmm", "share_of_atoms": 0.308, "formation_energy_eV_per_atom": -0.136, "structure_is_from": "the Materials Project"}, {"formula": "Mg2In", "space_group": "P-62m", "share_of_atoms": 0.231, "formation_energy_eV_per_atom": -0.13, "structure_is_from": "the Materials Project"}], "energy_above_that_mixture_meV_per_atom": 64}, "notes_on_the_results": {"notes": ["No moments survive from a start with parallel spins."]}, "run_times": {"relaxation_and_ground_state": ["The learned potential PET-MAD, first guess at the structure, which DFT may not use (13 atoms): 16 s on 4 vCPUs (AMD EPYC).", "r²SCAN single point, 3 runs (13 atoms): from 9 s (96 k-points, light settings) to 18 s (96 k-points, spin-polarised, light settings) on 4 vCPUs (AMD EPYC), summing to 43 s.", "r²SCAN single point (13 atoms, 288 k-points): 8 s on 16 vCPUs (AMD EPYC).", "r²SCAN relaxation (13 atoms, 120 k-points, 5 steps): 11 s on 16 vCPUs (AMD EPYC).", "r²SCAN single point with band energies (13 atoms, 128 k-points, bands at 136 k-points): 11 s on 16 vCPUs (AMD EPYC).", "r²SCAN single point with density of states (13 atoms, 54 k-points, 432-point k-mesh for the density of states): 9 s on 16 vCPUs (AMD EPYC).", "r²SCAN+SOC single point with density of states (13 atoms, 54 k-points, 432-point k-mesh for the density of states): 23 s on 16 vCPUs (AMD EPYC).", "Together these used 20 vCPU-minutes."]}}